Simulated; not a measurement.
{"formula": "KAg2PSeS3", "space_group": "Cm", "property": "band gap", "method": {"name": "HSE06, without phonons or spin–orbit coupling, but for the values that name the coupling", "program": "dft", "known_error": "In our tests on 80 compounds of Cu or Ag, HSE06 missed the measured gap by 0.35 eV on average, and was usually too narrow."}, "notes": ["Coordinates of k are in the reciprocal axes of the conventional cell."], "structure": {"cell": {"a": 8.344, "b": 9.455, "c": 6.259, "beta": 130.37}, "sites": [["K", "2a", 0, 0, 0], ["Ag", "4b", -0.003, 0.2559, 0.4789], ["P", "2a", 0.4802, 0, 0.9673], ["Se", "2a", 0.8163, 0, 0.3566], ["S", "2a", 0.452, 0, 0.6159], ["S", "4b", 0.345, 0.1804, 0.9708]], "relaxed_in": "r²SCAN", "starting_structure": "a calculated one from the Open Quantum Materials Database"}, "values": {"band_gap_eV": 2.01, "gap_type": "indirect", "valence_top_at": "zone-boundary point k = (1, 0, −0.5)", "conduction_bottom_at": "Γ", "least_direct_gap_eV": 2.54, "least_direct_gap_at": "zone-boundary point k = (1, 0, −0.5)", "band_gap_with_spin_orbit_eV": 2.01}, "ground_state": {"method": "r²SCAN", "program": "dft", "energy_above_hull_meV_per_atom": 4, "band_gap_eV": 1.38, "magnetic_order": "none"}, "notes_on_the_results": {"notes": ["Spin–orbit coupling doesn't change the gap in r²SCAN on this structure, and so is taken not to change HSE06's."]}, "run_times": {"this_property": ["HSE06 single point with band energies (8 atoms, 90 k-points, bands at 3 k-points): 29 s on 16 vCPUs (Intel Xeon).", "r²SCAN+SOC single point with band energies (8 atoms, 60 k-points, with a search for the band edges over many further k-points): 29 s on 16 vCPUs (Intel Xeon).", "Together these used 15 vCPU-minutes.", "Of these, the runs added for a study of the band edges with spin–orbit coupling (methods run: r²SCAN+SOC) used 7.7 vCPU-minutes.", "A calculation may also rest on runs that weren't added for it."]}}